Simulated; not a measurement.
{"formula": "MnCo4Ge6", "space_group": "I-42m", "property": "surface energy and work function", "of": {"face": "(0 0 1)", "termination": "2 Ge, with 2 Co at 1.12 Å beneath it as cut"}, "method": {"name": "r²SCAN on a slab", "program": "dft", "known_error": "In our r²SCAN tests on four faces of Fe and Ni, work functions were 0.25 to 1.0 eV too low, and Fe's mean surface energy matched measurement; other magnets' are untested."}, "notes": ["The slab was started in the crystal's magnetic order, and no other was tried at the face.", "The surface stress is rough: in our test on one face of a metal, it went from 0.8 to 1.9 N/m with the mesh and the thickness.", "The moments are sizes, for each element's outermost atoms, however deep those lie. Each is within a sphere whose radius is about 0.4 of its atom's shortest bond, so a change in that bond at the face changes the value by that alone.", "The cut breaks 10.8 Co–Ge (2.27 Å) and 10.8 Mn–Ge (2.87 Å) bonds per nm², for the two new faces together.", "The slab is bare and stoichiometric. A learned potential (PET-OMat) chose its cut and starting positions, from which r²SCAN relaxed it. A reconstruction may have been missed, and no other thickness was tried.", "The remaining notes are on the crystal's structure and ground state.", "r²SCAN puts the magnetic metals Cr, Fe and Co too low in energy beside many of their compounds, so one that has been made can seem unstable, most of all where that element is among its competing phases.", "r²SCAN can give a metal moments that are too large, or that the real one lacks, and can choose the wrong order."], "caution": "The crystal's structure or ground state is in some doubt; see the notes after the results.", "values": {"surface_energy_J_per_m2": 1.49, "work_function_eV": 5.08, "tensile_surface_stress_averaged_over_directions_N_per_m": 2.1, "outer_atoms_move_out_from_slab_middle_A": {"Ge": 0.14}, "moment_within_spheres_of_topmost_atoms_μB": {"Mn": 4.36}, "their_moment_within_spheres_in_the_crystal_μB": {"Mn": 4.27}}, "structure": {"cell": {"a": 6.077, "c": 8.584}, "sites": [["Mn", "2a", 0, 0, 0], ["Co", "8i", 0.1829, 0.1829, 0.4226], ["Ge", "4c", 0, 0.5, 0], ["Ge", "8i", 0.1628, 0.1628, 0.7082]], "relaxed_in": "r²SCAN", "starting_structure": "a calculated one from the Alexandria database", "slab": {"atoms": 33, "thickness_A": 12.9, "surface_cell": {"a": 6.08, "b": 6.08, "gamma": 90.0}}}, "ground_state": {"method": "r²SCAN", "program": "dft", "energy_above_hull_meV_per_atom": 66, "magnetic_order": "ferromagnetic", "kind_of_order_is_decided_in_this_method": false}, "notes_on_the_results": {"notes": ["The remaining notes are on the crystal's structure and ground state.", "The magnetic order is undecided, since the lowest states are too close to rank with confidence."]}, "run_times": {"this_property": ["The learned potential PET-OMat, first guess at the structure, which DFT may not use (11 atoms): 12 s on 4 vCPUs (Intel Xeon).", "The learned potential PET-OMat, screening and relaxations of candidate slabs, 4 runs (at most 96 atoms): from 70 s (1 face) to 5.7 min (12 faces) on 16 vCPUs, summing to 9.7 min.", "r²SCAN relaxation in a fixed cell, 5 runs (spin-polarised, cell with vacuum): from 4.4 min (33 atoms, 36 k-points, 11 steps) to 21 min (66 atoms, 24 k-points, 7 steps) on 16 vCPUs (Intel Xeon), summing to 55 min.", "r²SCAN single point, 8 runs (spin-polarised): from 85 s (11 atoms, 1,134 k-points) to 12 min (66 atoms, 54 k-points, cell with vacuum) on 16 vCPUs (Intel Xeon), summing to 44 min.", "r²SCAN single point (11 atoms, 1,296 k-points, spin-polarised): 3.6 min on 4 vCPUs (AMD EPYC 9R45).", "Together these used 29 vCPU-hours.", "These runs were for 5 cuts of its faces together."]}}